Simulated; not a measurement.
{"material": "AlN with Zn on 8.33% of the cation sites and Zr on 8.33% of the cation sites, as a (0001) film at +3% biaxial strain", "wanted": "its permittivity, stiffness and piezoelectric constants", "series": ["AlN with 4 X on cation sites and 4 Zr on cation sites, in a cell of 48 formula units, as a film at +3% strain: the element X changes", "AlN with 4 Zn on cation sites and 4 X on cation sites, in a cell of 48 formula units, as a film at +3% strain: the element X changes", "AlN with 4 Zn on cation sites and 4 Zr on cation sites, in a cell of 48 formula units, as a film: the strain changes", "AlN with n Zn on cation sites and n Zr on cation sites, in a cell of 48 formula units, as a film at +3% strain: the number n changes"], "method": "Plane-wave PAW DFT in our DFT code, at 0 K, in a neutral periodic cell of 48 formula units, Al40Zn4Zr4N48, with a smooth cutoff centred at 570 eV (510 in HSE06). Structures were searched with the learned potential PET-MAD, and relaxed on the forces of r²SCAN+rVV10. The cations are in one fixed quasi-random arrangement. The film is a bulk cell with no surfaces, whose plane is held at this strain from the same composition's stress-free wurtzite phase (positive is tensile). Its height is free. Values in r²SCAN, PBEsol and LDA are each relaxed again in that functional, on its own lattice. Gaps are between the last filled and the first empty level on four k-points that include Γ, after a search for lower electronic states, and HSE06's are on the r²SCAN+rVV10 structures. Optical permittivities and Born charges are by perturbation theory, on k-points that our DFT code refines. The ions' harmonic response, the stiffness and the Berry phases are by finite differences on the k-point (¼, ¼, ¼).", "definitions": "Permittivities are relative and at fixed strain, stiffnesses are at fixed field, and piezoelectric constants are the proper ones. All are those of one domain, with no part from moving walls, hopping defects or a change of phase. Axis 3 is c, from a cation to the anion that it bonds along c, and the tensors are averaged about it. d33f = e33/C33 and e31f = e31 − e33·C13/C33 are a clamped film's, kt² = e33²/(e33² + ε₀·ε33·C33), and the sound speed is the longitudinal one at open circuit. Stiffnesses are the slopes of the stress in the strained state, and C13 is that of σ3. The effective polar frequency is that at which one vibration with all the Born charges' strength would give the ions' part of the permittivity. The shifts are means along axis 3, for a field or a strain along it, and linearity is tested only there. Coordinations are Hoppe's effective ones.", "known_errors": ["Mean errors of r²SCAN+rVV10 against measurements at room temperature, with marks that were set beforehand: undoped wurtzites' stiffness, 5% on 15 values (mark 10%); undoped wurtzites' piezoelectric constants, 17% on 6 values (mark 20%); undoped wurtzites' static permittivity, 8% on 5 values (mark 15%); AlScN's stiffness, 5% on 14 values (mark 10%) and 8% on 6 changes with doping (mark 50%); AlScN's piezoelectric constants e, 10% on 11 values (mark 20%) and 22% on 2 changes with doping (mark 50%); AlScN's piezoelectric constants d, 13% on 7 values (mark 30%); d33 in wurtzite alloys other than AlScN, 57% on 4 values (mark 30%), which misses; their gain in d33, 37% on 6 changes with doping (mark 50%); AlN alloys' coupling, 36% on 7 values (mark 30%) and 65% on 2 changes with doping (mark 50%), which misses; AlN alloys' sound speed, 6% on 5 values (mark 7%) and 20% on 3 changes with doping (mark 50%); AlN alloys' static permittivity, 19% on 8 values (mark 20%); wurtzites' optical permittivity, 12% on 11 values (mark 10%) and 37% on 5 changes with doping (mark 50%), which misses.", "For AlN and its alloys alone, the sizes were off by these amounts: static permittivity −35 to +15% (9 values); constants e −13 to +24% (14 values); constants d −22 to +28% (9 values); coupling −4 to +94% (7 values); stiffness −16 to +14% (19 values); optical permittivity −6 to −3% (3 values).", "Most alloys' measured values are films' or resonators', and laboratories differ by up to about half, so that error may not all be the method's. Strained films, GaN's piezoelectric constants and hosts other than AlN, GaN and ZnO weren't checked against measurements.", "Against denser k-meshes, in three alloys, the semilocal permittivities, stiffnesses and e33 moved by 0.2% at most, and the shears' e by under 2%.", "In 8 polar cells VASP, along our DFT code's patterns of shifts, differed on average by 12.6% in the ions' part of ε33, 1.2% in e33 and 0.3% in C33.", "In 12 nitride alloys, the standard deviation between two or three quasi-random arrangements was 0 to 8% in e33, 1 to 12% in d33f and 0 to 5% in ε33."], "phases": {"wurtzite": {"static_permittivity_33": {"r²SCAN+rVV10": 12.76, "r²SCAN": 12.77, "PBEsol": 13.92, "LDA": 13.56}, "static_permittivity_11": {"r²SCAN+rVV10": 9.44, "r²SCAN": 9.49, "PBEsol": 9.99, "LDA": 9.73}, "optical_permittivity_33": {"r²SCAN+rVV10": 5.02, "r²SCAN": 4.99, "PBEsol": 5.52, "LDA": 5.41}, "optical_permittivity_11": {"r²SCAN+rVV10": 4.77, "r²SCAN": 4.75, "PBEsol": 5.2, "LDA": 5.11}, "e33_C_per_m2": {"r²SCAN+rVV10": 2.53, "r²SCAN": 2.44, "PBEsol": 2.72, "LDA": 2.82}, "e31_C_per_m2": {"r²SCAN+rVV10": -0.47, "r²SCAN": -0.43, "PBEsol": -0.52, "LDA": -0.56}, "e15_C_per_m2": {"r²SCAN+rVV10": -0.13, "r²SCAN": -0.11, "PBEsol": -0.15, "LDA": -0.17}, "d33f_pm_per_V": {"r²SCAN+rVV10": 10.55, "r²SCAN": 10.09, "PBEsol": 12.76, "LDA": 12.74}, "e31f_C_per_m2": {"r²SCAN+rVV10": -1.65, "r²SCAN": -1.53, "PBEsol": -1.95, "LDA": -2.08}, "thickness_coupling_kt2_percent": {"r²SCAN+rVV10": 19.1, "r²SCAN": 17.9, "PBEsol": 22.0, "LDA": 23.0}, "C33_GPa": {"r²SCAN+rVV10": 240, "r²SCAN": 242, "PBEsol": 213, "LDA": 221}, "C11_GPa": {"r²SCAN+rVV10": 315, "r²SCAN": 313, "PBEsol": 296, "LDA": 311}, "C12_GPa": {"r²SCAN+rVV10": 108, "r²SCAN": 104, "PBEsol": 107, "LDA": 114}, "C13_GPa": {"r²SCAN+rVV10": 112, "r²SCAN": 109, "PBEsol": 112, "LDA": 119}, "C44_GPa": {"r²SCAN+rVV10": 117, "r²SCAN": 117, "PBEsol": 108, "LDA": 113}, "sound_speed_along_c_km_per_s": {"r²SCAN+rVV10": 9.01, "r²SCAN": 9.0, "PBEsol": 8.65, "LDA": 8.77}, "gap_eV": {"r²SCAN+rVV10": 2.61, "r²SCAN": 2.63, "PBEsol": 2.24, "LDA": 2.22, "HSE06": 3.43}, "lattice_constants_A": {"r²SCAN+rVV10": [3.26, 4.894], "r²SCAN": [3.264, 4.905], "PBEsol": [3.267, 4.885], "LDA": [3.241, 4.843]}, "what_explains_them_in_r²SCAN+rVV10": {"c_over_a": 1.501, "mean_u": 0.396, "least_and_most_buckling_of_a_column_A": [0.27, 0.58], "volume_per_cation_site_A3": 22.51, "density_g_per_cm3": 3.654, "by_element": {"Al": {"coordination": 4.0, "bond_A": 1.921, "bader_charge_e": 2.49, "born_charge_11_33_e": [2.59, 2.8], "shift_against_N_pm_per_MV_per_cm": 0.29, "shift_against_N_pm_per_percent_of_strain": 1.3}, "Zn": {"coordination": 4.0, "bond_A": 2.071, "bader_charge_e": 1.09, "born_charge_11_33_e": [1.89, 2.04], "shift_against_N_pm_per_MV_per_cm": 0.4, "shift_against_N_pm_per_percent_of_strain": 1.28}, "Zr": {"coordination": 4.1, "bond_A": 2.084, "bader_charge_e": 2.31, "born_charge_11_33_e": [3.76, 4.53], "shift_against_N_pm_per_MV_per_cm": 0.52, "shift_against_N_pm_per_percent_of_strain": 2.09}, "N": {"coordination": 3.9, "bond_A": 1.94, "bader_charge_e": -2.36, "born_charge_11_33_e": [-2.63, -2.88]}}, "mean_stress_in_the_plane_GPa": 11.1, "effective_polar_frequency_11_33_per_cm": [584, 495], "ions'_part_of_the_permittivity_33": {"linear": 7.75, "between fields of ±1 MV/cm": 7.74}, "with_the_ions_clamped": {"e33_C_per_m2": -0.35, "C33_GPa": 388}, "ions'_part_of_e33_C_per_m2": {"linear": 2.88, "between strains of ±0.5%": 2.89}}}}, "changes": {"from": "AlN with Zn on 8.33% of the cation sites and Zr on 8.33% of the cation sites, as a (0001) film at 0% biaxial strain", "the wurtzite phase's static permittivity along c": {"r²SCAN+rVV10": 1.07, "r²SCAN": 1.01, "PBEsol": 1.33, "LDA": 1.33, "methods_agree_on_the_sign": "yes"}, "the wurtzite phase's e33, in C/m²": {"r²SCAN+rVV10": 0.77, "r²SCAN": 0.74, "PBEsol": 0.85, "LDA": 0.87, "methods_agree_on_the_sign": "yes"}, "the wurtzite phase's d33 with its plane clamped, in pm/V": {"r²SCAN+rVV10": 5.09, "r²SCAN": 4.82, "PBEsol": 6.46, "LDA": 6.46, "methods_agree_on_the_sign": "yes"}, "the wurtzite phase's thickness coupling kt², in %": {"r²SCAN+rVV10": 10.6, "r²SCAN": 10.0, "PBEsol": 12.5, "LDA": 12.9, "methods_agree_on_the_sign": "yes"}, "the wurtzite phase's C33, in GPa": {"r²SCAN+rVV10": -83, "r²SCAN": -80, "PBEsol": -83, "LDA": -89, "methods_agree_on_the_sign": "yes"}}, "r²SCAN+rVV10_structure_of_the_wurtzite_phase": {"cell_A": [[9.779, 0.0, 0.0], [0.0, 11.292, 0.0], [0.0, 0.0, 9.787]], "fractional_positions": {"Al": "0.9999 0.9998 0.9993; 0.1656 0.2464 0.9993; 0.0019 0.1612 0.2519; 0.1647 0.4080 0.2493; 0.9991 0.9989 0.5030; 0.1637 0.2450 0.5029; 0.0001 0.1654 0.7504; 0.1629 0.4117 0.7542; 0.0066 0.5037 0.9946; 0.1599 0.7563 0.9930; 0.0027 0.6733 0.2544; 0.1634 0.9254 0.2527; 0.9970 0.5003 0.5073; 0.1622 0.7588 0.5066; 0.0000 0.6685 0.7498; 0.1659 0.9208 0.7515; 0.3324 0.0009 0.9975; 0.5008 0.2472 0.9994; 0.3319 0.1667 0.2512; 0.5005 0.4022 0.2467; 0.5031 0.2428 0.5028; 0.3339 0.1637 0.7512; 0.3327 0.4919 0.9977; 0.4984 0.7573 0.9878; 0.5000 0.9295 0.2553; 0.5017 0.7589 0.5105; 0.4993 0.9214 0.7517; 0.8327 0.2424 0.9936; 0.6657 0.1588 0.2521; 0.6692 0.9984 0.5013; 0.8334 0.2454 0.5058; 0.6651 0.1644 0.7517; 0.8354 0.4157 0.7562; 0.6609 0.4975 0.9881; 0.8405 0.7546 0.9937; 0.8364 0.9238 0.2526; 0.6720 0.4977 0.5120; 0.8365 0.7530 0.5072; 0.6699 0.6692 0.7534; 0.8344 0.9191 0.7522", "Zn": "0.3317 0.0025 0.5028; 0.5012 0.4080 0.7524; 0.3309 0.6707 0.7548; 0.6669 0.9997 0.0000", "Zr": "0.3268 0.6707 0.2246; 0.3347 0.4969 0.4977; 0.8374 0.4119 0.2359; 0.6683 0.6735 0.2399", "N": "0.9997 0.0027 0.1947; 0.1616 0.2473 0.1944; 0.9978 0.1650 0.4467; 0.1503 0.4107 0.4436; 0.9991 0.0027 0.6963; 0.1647 0.2484 0.6976; 0.0003 0.1656 0.9447; 0.1655 0.4136 0.9489; 0.0153 0.5098 0.1918; 0.1512 0.7630 0.1910; 0.9994 0.6650 0.4485; 0.1538 0.9147 0.4426; 0.9997 0.4992 0.7016; 0.1554 0.7576 0.6982; 0.0009 0.6662 0.9440; 0.1649 0.9192 0.9472; 0.3310 0.0030 0.1963; 0.5024 0.2417 0.1959; 0.3318 0.1824 0.4415; 0.5187 0.4097 0.4429; 0.3309 0.0002 0.7088; 0.4998 0.2358 0.6930; 0.3320 0.1684 0.9481; 0.4972 0.4144 0.9603; 0.3329 0.4828 0.2060; 0.5000 0.7692 0.1873; 0.3333 0.6801 0.4450; 0.5108 0.9140 0.4459; 0.3209 0.4948 0.7009; 0.5107 0.7546 0.7020; 0.3298 0.6636 0.9790; 0.4891 0.9154 0.9428; 0.6693 0.9985 0.2088; 0.8343 0.2351 0.1919; 0.6708 0.1653 0.4470; 0.8347 0.4157 0.4500; 0.6698 0.0000 0.6963; 0.8346 0.2514 0.6995; 0.6662 0.1769 0.9424; 0.8367 0.4168 0.9583; 0.6547 0.4945 0.1879; 0.8472 0.7581 0.1922; 0.6681 0.6651 0.4526; 0.8356 0.9147 0.4480; 0.6795 0.5052 0.7039; 0.8345 0.7508 0.6997; 0.6681 0.6681 0.9556; 0.8455 0.9128 0.9430"}}, "run_times": ["one phase's search with PET-MAD, and its r²SCAN+rVV10 relaxations in our DFT code, 2 runs (96 atoms): 121 to 228 s each on 8 vCPUs (AMD EPYC).", "one phase's r²SCAN+rVV10 relaxations in our DFT code as a clamped film, with starts and steps from PET-MAD (96 atoms): 87 s on 8 vCPUs (AMD EPYC).", "r²SCAN+rVV10 relaxations and responses to fields and strains, for 1 phase, in our DFT code (96 atoms): 900 s on 16 vCPUs (AMD EPYC 9755).", "the phases relaxed again in r²SCAN, in our DFT code, with steps from PET-MAD (96 atoms): 64 s on 8 vCPUs (AMD EPYC).", "r²SCAN relaxations and responses to fields and strains, for 1 phase, in our DFT code (96 atoms): 559 s on 16 vCPUs (Intel Xeon).", "the phases relaxed again in PBEsol, in our DFT code, with steps from PET-MAD (96 atoms): 53 s on 8 vCPUs (Intel Xeon).", "PBEsol relaxations and responses to fields and strains, for 1 phase, in our DFT code (96 atoms): 1,974 s on 16 vCPUs (Intel Xeon).", "the phases relaxed again in LDA, in our DFT code, with steps from PET-MAD (96 atoms): 132 s on 8 vCPUs (Intel Xeon).", "LDA relaxations and responses to fields and strains, for 1 phase, in our DFT code (96 atoms): 618 s on 16 vCPUs (Intel Xeon).", "HSE06 single points in our DFT code, with a search for lower electronic states (96 atoms): 11 s on one H100."]}